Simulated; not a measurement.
{"material": "amorphous SiO₂/largely crystalline HfO₂ with an oxide layer of 75% Tl and 25% La", "family": "dipole layers between amorphous silica and largely crystalline hafnia", "design": {"dopant": "Tl", "codopant": "La", "share": 25}, "added_cations_1e14_per_cm2": {"La": 1.81, "Tl": 5.44}, "method": "Learned potentials made this structure. NEP89 quenched the two films, and PET-MAD relaxed them, and then, with every mass set to 25 u, melted the middle of the stack at 5000 K, held it at 3200 K for 4.5 ps, cooled it to 1400 K in 9 ps and then to 100 K, and relaxed it. r²SCAN at 500 eV (PAW, Γ point, dipole correction) then relaxed it for up to 12 steps, towards 0.12 eV/Å. Atoms tagged 0 stayed where the potentials put them, and those tagged 2 moved as one body. The undoped stacks' and crystalline oxides' values were calculated beforehand in the DFT code, with the same PAW files. A threshold shift is the vacuum step of a blank, which is the same stack with a layer of HfO₂, less this stack's.", "check_against_measurements": "This method missed its check: for six elements, differences between mean shifts were 0.32 V off, where 0.25 was allowed and predicting no change gives 0.44. That supports a large change's direction, and not its size. The other quantities are unchecked. No measured shift was compared for Tl.", "limits": "There is no silicon channel, gate metal or fixed charge, and the layer was put at the interface by hand. The potentials have no explicit long-range electrostatics. PET-MAD's energies favour large dipoles more than r²SCAN's do, so it probably exaggerates differences between layers. The slab's free faces can set its gap. The melt's height is fixed by an assumed volume for each oxide, which the added thickness mostly repeats.", "note": "This is one small glass. Its step scatters from glass to glass by 0.6 to 1.2 V, depending on the layer, so only the mean of many is a prediction. A state's shares are as the DFT code divides it among the atoms, and another division would give other shares.", "zero_of_the_shifts": "The blank only adds HfO₂ to HfO₂, which should shift nothing, yet its vacuum step lies 0.26 ± 0.05 V from that of the stack with no layer, for an unknown cause. So the zero of these shifts is unsure by about that much, and those from the blank were mostly more negative than the measured ones.", "threshold_shift_of_all_cells_V": {"mean": -1.09, "standard_error": 0.087, "cells": 125, "mean_from_the_stack_with_no_layer": -0.82}, "r2SCAN": {"vacuum_step_hafnia_less_silica_eV": -0.779, "slab_gap_eV": 3.285, "highest_filled_state_shares": {"O": 0.54, "Si": 0.01, "Hf": 0.02, "Tl": 0.41, "La": 0.01}, "lowest_empty_state_shares": {"O": 0.34, "Si": 0.02, "Hf": 0.02, "Tl": 0.53, "La": 0.09}, "threshold_shift_V": -1.079, "largest_force_left_eV_per_angstrom": 0.099, "dopants": {"La": {"effective_coordination_number": 5.95, "oxygen_bond_angstrom": 2.453, "share_of_its_oxygens_on_Si": 0.15, "share_of_its_oxygens_on_Hf": 0.85}, "Tl": {"effective_coordination_number": 3.1, "oxygen_bond_angstrom": 2.6, "share_of_its_oxygens_on_Si": 0.33, "share_of_its_oxygens_on_Hf": 0.73}}, "Si_O_Si_bridges": 46, "oxygens_on_one_Si": 4, "O_O_bonds": 0}, "structure_from_the_learned_potentials": {"cell_angstrom": [10.5, 10.5, 29.0], "elements": "O O Si O Si O O O O O Si Si O O O O O O O Si O O Si O O O O O Si O O O O Si O Si O Si O O Si O O O Si O O O Si O Si Si Si Si Si O O O O O O O O O Si Si Si Si O Si O Si Hf O O O Hf Hf O O O O O O Hf Hf O O O O O O O O O O O O O O O Hf Hf O O Hf Hf O O Hf Hf O O O Hf O O Hf Hf Hf O Hf O O O O O Hf O O Hf Hf O Hf O O O O Hf Hf O O Hf Hf O Tl Tl Tl O Tl La O O O Tl La O Tl", "tags": "00010011011110000011101100110101000001010110010010111111110011111000000011221221212122212111122122222211211112222122112211212112221121111212111211111111111111", "positions_angstrom": [[3.497, 2.172, 6.18], [4.709, 10.22, 8.507], [0.591, 2.062, 8.542], [7.359, 2.503, 9.27], [2.102, 1.363, 6.19], [1.678, 7.81, 5.082], [0.961, 2.176, 10.133], [4.194, 3.711, 12.166], [9.574, 1.588, 8.198], [8.771, 0.448, 10.342], [7.183, 4.067, 9.597], [9.532, 5.313, 11.275], [6.167, 4.401, 10.788], [1.025, 2.388, 5.524], [9.637, 4.157, 6.273], [4.038, 8.484, 5.734], [7.383, 0.137, 8.149], [5.687, 0.768, 6.34], [5.113, 6.189, 12.497], [4.834, 4.997, 11.422], [10.323, 6.26, 10.194], [10.448, 8.305, 8.815], [4.342, 1.007, 9.428], [8.609, 4.445, 10.26], [1.365, 6.654, 7.463], [8.922, 6.267, 7.893], [8.154, 7.739, 9.983], [2.318, 7.751, 9.743], [2.509, 8.99, 5.84], [7.145, 0.33, 14.925], [2.26, 10.498, 5.315], [2.863, 0.555, 9.982], [4.19, 7.248, 8.111], [8.236, 1.189, 9.017], [9.948, 6.637, 5.547], [6.011, 10.142, 7.481], [7.526, 5.428, 5.853], [3.85, 7.203, 9.698], [5.747, 3.474, 6.255], [4.677, 8.086, 10.773], [4.978, 2.168, 6.794], [9.278, 9.014, 12.066], [0.116, 4.656, 12.21], [4.911, 2.234, 8.437], [9.001, 5.64, 6.402], [6.802, 8.268, 12.248], [5.216, 6.1, 6.215], [1.629, 1.094, 7.738], [1.832, 1.163, 11.102], [0.963, 3.523, 7.902], [5.227, 7.855, 12.322], [9.415, 7.128, 9.153], [7.312, 1.54, 13.889], [4.533, 2.096, 12.183], [8.207, 7.862, 11.619], [3.879, 5.664, 10.271], [4.595, 8.622, 13.538], [2.92, 1.579, 12.297], [6.573, 4.87, 8.308], [2.074, 9.091, 7.393], [8.537, 1.008, 12.82], [5.094, 1.43, 10.806], [0.574, 0.351, 11.813], [5.756, 1.808, 13.223], [9.415, 0.12, 11.777], [6.244, 4.941, 6.701], [4.938, 7.596, 6.743], [1.471, 7.997, 8.388], [6.199, 8.6, 7.015], [1.042, 6.544, 5.864], [1.518, 5.007, 5.58], [0.704, 3.779, 6.299], [8.026, 1.112, 18.604], [4.722, 2.643, 19.214], [6.119, 6.39, 22.103], [9.619, 3.867, 21.913], [6.102, 3.963, 19.817], [7.868, 5.275, 22.395], [7.864, 9.154, 23.849], [7.641, 2.605, 19.907], [6.119, 3.866, 21.911], [7.806, 7.756, 19.934], [2.618, 6.39, 22.104], [0.849, 0.807, 16.397], [4.368, 5.276, 22.395], [0.867, 0.027, 22.381], [7.872, 6.715, 23.915], [7.849, 5.15, 20.249], [9.618, 1.147, 22.095], [0.058, 4.33, 15.851], [7.896, 10.278, 20.284], [2.54, 10.054, 18.336], [4.426, 7.801, 19.756], [4.366, 9.155, 23.853], [4.368, 6.714, 23.918], [2.545, 7.515, 18.025], [6.115, 9.118, 21.899], [4.366, 3.901, 23.864], [9.618, 6.392, 22.093], [4.366, 1.459, 23.91], [9.618, 9.121, 21.897], [6.119, 7.865, 23.485], [2.489, 8.656, 19.779], [4.396, 10.327, 20.209], [2.618, 9.116, 21.899], [7.764, 6.431, 18.25], [9.433, 3.785, 19.839], [0.892, 4.588, 19.994], [9.466, 7.513, 17.97], [0.867, 5.275, 22.394], [9.618, 7.863, 23.48], [0.869, 3.901, 23.866], [0.868, 1.459, 23.912], [0.772, 7.597, 19.922], [2.618, 7.864, 23.486], [2.617, 1.142, 22.093], [2.36, 2.115, 18.644], [4.377, 6.586, 18.046], [9.618, 2.608, 23.493], [6.118, 2.608, 23.491], [4.36, 5.002, 20.341], [0.835, 0.755, 18.359], [7.867, 3.901, 23.867], [9.184, 4.783, 18.126], [2.616, 3.866, 21.91], [6.006, 5.218, 18.264], [7.95, 2.412, 17.135], [4.366, 0.026, 22.379], [0.863, 6.714, 23.915], [6.118, 1.142, 22.097], [8.64, 3.992, 16.137], [2.829, 3.809, 19.662], [7.868, 1.459, 23.913], [4.193, 0.822, 18.428], [9.483, 10.172, 18.19], [2.996, 4.924, 18.048], [0.811, 10.18, 20.219], [0.866, 9.154, 23.852], [9.596, 8.745, 19.732], [7.868, 0.029, 22.38], [7.708, 5.744, 16.229], [9.992, 2.086, 19.043], [6.166, 9.008, 19.726], [2.618, 2.608, 23.489], [4.524, 7.048, 16.153], [0.163, 2.827, 13.702], [5.436, 5.02, 15.175], [2.304, 9.311, 15.782], [6.212, 0.105, 18.314], [1.555, 6.688, 12.505], [5.645, 9.163, 15.714], [7.933, 2.956, 14.417], [6.265, 7.894, 17.911], [4.239, 0.283, 16.481], [2.377, 2.753, 15.909], [0.79, 6.035, 17.767], [8.645, 6.395, 12.163], [9.47, 9.694, 15.626]]}, "structure_after_r2SCAN": {"cell_angstrom": [10.5, 10.5, 29.0], "elements": "O O Si O Si O O O O O Si Si O O O O O O O Si O O Si O O O O O Si O O O O Si O Si O Si O O Si O O O Si O O O Si O Si Si Si Si Si O O O O O O O O O Si Si Si Si O Si O Si Hf O O O Hf Hf O O O O O O Hf Hf O O O O O O O O O O O O O O O Hf Hf O O Hf Hf O O Hf Hf O O O Hf O O Hf Hf Hf O Hf O O O O O Hf O O Hf Hf O Hf O O O O Hf Hf O O Hf Hf O Tl Tl Tl O Tl La O O O Tl La O Tl", "tags": "00010011011110000011101100110101000001010110010010111111110011111000000011221221212122212111122122222211211112222122112211212112221121111212111211111111111111", "positions_angstrom": [[3.497, 2.172, 6.18], [4.709, 10.22, 8.507], [0.591, 2.062, 8.542], [7.346, 2.494, 9.248], [2.102, 1.363, 6.19], [1.678, 7.81, 5.082], [0.916, 2.16, 10.131], [4.132, 3.629, 12.099], [9.574, 1.588, 8.198], [8.722, 0.445, 10.352], [7.182, 4.051, 9.589], [9.56, 5.262, 11.248], [6.163, 4.35, 10.782], [1.025, 2.388, 5.524], [9.637, 4.157, 6.273], [4.038, 8.484, 5.734], [7.383, 0.137, 8.149], [5.687, 0.768, 6.34], [5.057, 6.086, 12.474], [4.8, 4.913, 11.379], [10.337, 6.232, 10.183], [10.448, 8.305, 8.815], [4.284, 0.998, 9.408], [8.616, 4.421, 10.225], [1.365, 6.654, 7.463], [8.922, 6.267, 7.893], [8.133, 7.669, 9.981], [2.315, 7.725, 9.735], [2.509, 8.99, 5.84], [6.81, 0.035, 14.916], [2.26, 10.498, 5.315], [2.8, 0.53, 9.968], [4.19, 7.248, 8.111], [8.236, 1.189, 9.017], [9.948, 6.637, 5.547], [6.011, 10.142, 7.481], [7.526, 5.428, 5.853], [3.83, 7.145, 9.686], [5.747, 3.474, 6.255], [4.693, 8.005, 10.744], [4.978, 2.168, 6.794], [9.25, 8.921, 12.025], [0.114, 4.551, 12.176], [4.911, 2.234, 8.437], [9.001, 5.64, 6.402], [6.771, 8.14, 12.267], [5.216, 6.1, 6.215], [1.629, 1.094, 7.738], [1.733, 1.108, 11.09], [0.963, 3.523, 7.902], [5.196, 7.742, 12.294], [9.426, 7.113, 9.162], [7.028, 1.233, 13.871], [4.388, 2.002, 12.162], [8.179, 7.763, 11.62], [3.864, 5.591, 10.218], [4.478, 8.485, 13.478], [2.791, 1.521, 12.291], [6.573, 4.87, 8.308], [2.074, 9.091, 7.393], [8.292, 0.735, 12.845], [5.014, 1.402, 10.79], [0.464, 0.316, 11.799], [5.494, 1.555, 13.245], [9.313, 0.032, 11.786], [6.244, 4.941, 6.701], [4.938, 7.596, 6.743], [1.471, 7.997, 8.388], [6.199, 8.6, 7.015], [1.042, 6.544, 5.864], [1.518, 5.007, 5.58], [0.704, 3.779, 6.299], [7.237, 0.78, 18.442], [3.919, 2.291, 19.073], [5.3, 6.005, 21.976], [8.8, 3.482, 21.786], [5.292, 3.603, 19.691], [7.05, 4.89, 22.268], [7.046, 8.769, 23.722], [6.838, 2.232, 19.782], [5.3, 3.48, 21.784], [6.999, 7.396, 19.862], [1.8, 6.004, 21.978], [0.132, 0.401, 16.222], [3.549, 4.89, 22.268], [0.048, -0.358, 22.254], [7.053, 6.33, 23.788], [7.028, 4.778, 20.125], [8.799, 0.761, 21.968], [-0.673, 4.172, 15.832], [7.096, 9.924, 20.137], [1.764, 9.7, 18.195], [3.613, 7.456, 19.608], [3.547, 8.77, 23.726], [3.55, 6.329, 23.791], [1.734, 7.191, 17.868], [5.297, 8.733, 21.772], [3.548, 3.516, 23.737], [8.8, 6.007, 21.966], [3.548, 1.074, 23.783], [8.8, 8.736, 21.77], [5.3, 7.479, 23.359], [1.67, 8.304, 19.654], [3.603, 9.97, 20.091], [1.8, 8.73, 21.772], [6.962, 6.077, 18.208], [8.625, 3.39, 19.729], [0.088, 4.196, 19.859], [8.645, 7.167, 17.89], [0.048, 4.89, 22.267], [8.8, 7.478, 23.353], [0.05, 3.516, 23.739], [0.049, 1.073, 23.785], [-0.032, 7.246, 19.813], [1.8, 7.479, 23.359], [1.799, 0.757, 21.967], [1.565, 1.754, 18.504], [3.573, 6.278, 17.893], [8.8, 2.223, 23.366], [5.299, 2.222, 23.364], [3.555, 4.621, 20.225], [0.046, 0.396, 18.179], [7.048, 3.516, 23.74], [8.382, 4.448, 18.059], [1.798, 3.48, 21.783], [5.182, 4.891, 18.149], [7.102, 2.143, 17.035], [3.548, -0.359, 22.252], [0.045, 6.329, 23.788], [5.299, 0.757, 21.97], [7.928, 3.725, 16.092], [2.028, 3.457, 19.52], [7.049, 1.074, 23.787], [3.394, 0.478, 18.344], [8.684, 9.823, 18.022], [2.227, 4.595, 17.93], [0.002, 9.822, 20.062], [0.048, 8.768, 23.725], [8.789, 8.408, 19.605], [7.049, -0.356, 22.253], [6.93, 5.435, 16.137], [9.195, 1.73, 18.862], [5.373, 8.657, 19.617], [1.799, 2.223, 23.362], [3.767, 6.844, 16.015], [-0.267, 2.793, 13.791], [4.759, 4.788, 15.12], [1.674, 8.802, 15.68], [5.417, -0.258, 18.166], [1.652, 6.406, 12.687], [5.095, 8.984, 15.729], [7.576, 2.686, 14.345], [5.496, 7.557, 17.818], [3.487, 0.013, 16.35], [2.036, 2.074, 15.727], [-0.006, 5.665, 17.678], [8.651, 6.308, 12.154], [8.908, 9.144, 15.483]]}, "run_times": ["melt and quench of 2 cells with the learned potential PET-MAD, 64 runs (158 atoms): 2,806 to 4,915 s each on 4 vCPUs (AMD EPYC, Intel Xeon).", "r²SCAN relaxation, 125 runs (158 atoms): 82 to 870 s each on 16 vCPUs (AMD EPYC, Intel Xeon).", "HSE06 single point, 4 runs (158 atoms): 416 to 994 s each on 16 vCPUs (AMD EPYC, Intel Xeon)."]}